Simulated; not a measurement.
{"formula": "Mg6IrCu5", "space_group": "Cmmm", "property": "orbital make-up of the electronic states", "method": {"name": "r²SCAN, with Löwdin's projections of the states", "program": "our DFT code", "known_error": "In our tests on 61 crystals, our DFT code and VASP agreed within 0.05 eV on a centre and 1 point on a share nine times in ten, but another choice of orbitals often changes a share by 10 to 60% of itself, and typically moves a centre by 0.1 eV, or by 0.3 for an early metal's d and 0.7 for a metal's p."}, "notes": ["Our DFT code projects the states on free atoms' orbitals, made orthogonal by Löwdin's method, and our own script averages over energy, so counts and shares are approximate.", "A shell's centre is the mean energy of the middle 80% of its filled states, over all its element's atoms, and its marks are the means around their 10% and 90% points. Its count includes its share of the bonds, so a formally empty shell has one too.", "Energies are from the Fermi level, and states are counted down to −12 eV. A shell may have gaps between its marks, so its centre is a mean and needn't be a level. Weight in a distant band can pull a mark far out, and the centre too.", "Densities of states are of both spins, and are converged to about 5%, except beside narrow peaks and in dips. Those at the Fermi level are averaged over about 0.1 eV, so beside a steep edge they take in its tail.", "These states are calculated without spin–orbit coupling, which would split Ir 5d."], "caution": "Some of these results are doubtful; see the notes after them.", "structure": {"cell": {"a": 4.425, "b": 13.317, "c": 6.144}, "sites": [["Mg", "4k", 0, 0, 0.2493], ["Mg", "8n", 0, 0.3346, 0.2472], ["Ir", "2b", 0.5, 0, 0], ["Cu", "2c", 0.5, 0, 0.5], ["Cu", "4i", 0, 0.163, 0], ["Cu", "4j", 0, 0.1699, 0.5]], "relaxed_in": "r²SCAN", "starting_structure": "a calculated one from the Alexandria database"}, "values": {"filled_shells": {"Ir 5d": {"electrons_per_atom": 8.8, "centre_eV": -2.29, "lower_mark_eV": -3.9, "upper_mark_eV": -1.0}, "Cu 3d": {"electrons_per_atom": 9.9, "centre_eV": -3.17, "lower_mark_eV": -3.8, "upper_mark_eV": -2.5}}, "states_at_the_fermi_level_per_eV_per_atom": 0.34, "mean_states_per_eV_per_atom_in_ranges_from_the_fermi_level": {"−1.5 to 0 eV": 0.36, "−0.3 to 0 eV": 0.35, "0 to 0.3 eV": 0.34, "0 to 1.5 eV": 0.28}, "shares_at_the_fermi_level_percent": {"Ir 5d": 14, "Cu 3d": 9, "the rest": 77}, "states_at_the_fermi_level_per_eV_per_atom_of_its_element": {"Ir 5d": 0.59, "Cu 3d": 0.07}}, "ground_state": {"method": "r²SCAN", "program": "our DFT code", "energy_above_hull_meV_per_atom": 83, "magnetic_order": "none"}, "notes_on_the_results": {"notes": ["Within 1.5 eV of the Fermi level the density of states, per eV and atom and averaged over about 0.1 eV, is highest (0.46) at the lower end of that range. Within 1.5 eV of the Fermi level it is lowest (0.25) at +1.30 eV.", "The rest of the states lies in shells that aren't named, such as most elements' outer s, or in no orbital, as between the atoms. At the Fermi level it is so large that the named shells are a poor description. Most metals' empty p shells aren't projected on, so their neighbours' counts and shares take in part of that weight."]}, "run_times": {"this_property": ["Our DFT code, r²SCAN single point with density of states (12 atoms, 486 k-points, 2,816-point k-mesh for the density of states): 29 s on 16 vCPUs (AMD EPYC)."]}}